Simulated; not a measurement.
{"formula": "Dy3CuSnS7", "space_group": "P6_3", "property": "elastic stiffness", "method": {"name": "r²SCAN, from the stresses under strains of about 1% with the atoms relaxed, at 0 K", "program": "our DFT code", "known_error": "In our tests of r²SCAN on semiconductors and insulators without moments, the bulk modulus was typically 6% from the measured one (167 crystals), and the shear modulus 4%, mostly too high (57)."}, "notes": ["The constants are the independent ones, in Voigt's notation, with x along a and y in the plane of a and b.", "The first three moduli are a polycrystal's, as Hill's means of Reuss's and Voigt's bounds, and they give the sound speeds and the Debye temperature. The hydrostatic bulk modulus is a single crystal's, in the limit of zero pressure. The minimum conductivity is Cahill's estimate of what vibrations alone would carry in the same solid fully disordered, at high temperature, and isn't the crystal's.", "An elastically stable crystal can still have unstable vibrations.", "With 4f held in the core, any softening from those electrons' order or their response to a strain is left out. In our tests on 19 such crystals of trivalent lanthanides, eight of them elements, the bulk modulus was typically 4% from the measured one.", "The values leave out spin–orbit coupling.", "The remaining notes are on the crystal's structure and ground state.", "Dy is calculated as trivalent, with its 4f electrons held in the core, so their moment and levels are left out. Its PAW file is pslibrary's, regenerated with an added f projector that was set by agreement with VASP.", "r²SCAN puts Cu's and Ag's filled d levels too high, so such a compound's gap is typically 0.6 to 1.1 eV too narrow, and can close.", "The ground state's values with spin–orbit coupling are our DFT code's without it, plus the changes that VASP finds in r²SCAN, since our DFT code can't add it with our PAW files that hold 4f electrons in the core."], "values": {"bulk_modulus_GPa": 65.7, "shear_modulus_GPa": 31.2, "young_modulus_GPa": 80.8, "poisson_ratio": 0.29, "elastically_stable": true, "elastic_constants_GPa": {"C11": 118, "C12": 42.3, "C13": 49.3, "C33": 81.1, "C44": 32.0}, "density_g_per_cm3": 5.82, "hydrostatic_bulk_modulus_GPa": 64.9, "bulk_modulus_bounds_GPa": [64.9, 66.5], "shear_modulus_bounds_GPa": [30.4, 32.0], "universal_anisotropy_index": 0.3, "bulk_over_shear_modulus": 2.11, "young_moduli_along_x_y_z_GPa": [86.0, 86.0, 50.7], "linear_compressibilities_along_x_y_z_per_TPa": [3.92, 3.92, 7.57], "longitudinal_sound_speed_km_per_s": 4.29, "transverse_sound_speed_km_per_s": 2.32, "mean_sound_speed_km_per_s": 2.58, "debye_temperature_K": 278, "minimum_lattice_thermal_conductivity_W_per_m_K": 0.65}, "measured": ["Measured: density 5.9 g/cm³ (hexagonal, X-ray density).", "Measured: density 5.9 g/cm³ (hexagonal, calculated from X-ray cell)."], "structure": {"cell": {"a": 9.712, "c": 6.245}, "sites": [["Dy", "6c", 0.1532, 0.3602, 0], ["Cu", "2a", 0, 0, 0.1158], ["Sn", "2b", "1/3", "2/3", 0.4348], ["S", "2b", "1/3", "2/3", 0.8162], ["S", "6c", 0.0825, 0.5607, 0.2544], ["S", "6c", 0.1165, 0.2613, 0.5823]], "relaxed_in": "r²SCAN", "starting_structure": "a calculated one from the Materials Project"}, "ground_state": {"method": "r²SCAN", "program": "our DFT code", "energy_above_hull_meV_per_atom": 11, "magnetic_order_without_4f_moments": "none"}, "run_times": {"this_property": ["Our DFT code, r²SCAN relaxation in a fixed cell for the elastic constants, 5 runs (24 atoms, 45 k-points): from 19 s (3 steps) to 84 s (4 steps) on 16 vCPUs (AMD EPYC), summing to 4.0 min."]}}